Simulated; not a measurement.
{"material": "amorphous Si₇₈B₁₃Ca₉ oxynitride with 71% N", "nominal_atomic_percent": {"B": 5.5, "Ca": 3.81, "N": 40.94, "O": 16.72, "Si": 33.03}, "how_its_cells_were_made": "The learned potential PET-MAD-S 1.6 cooled 6 melts of about 99 atoms (starting temperature 4100 to 4300 K) at 110 to 120 K/ps, with its pressure corrected to DFT's, to 45% of their starting temperature, and then to 300 K in a few ps. VASP, in r²SCAN+rVV10 without spin, then relaxed each glass's atoms and volume at 0 K. Springs kept the hot anions from pairing. So fast a quench leaves more disorder than a real glass has, and the composition may really crystallise or unmix.", "caution": "Some of these results are doubtful; see the notes after them.", "cell": "Number 2 of 6. One cell's values scatter about the glass's.", "atoms_in_the_cell": {"B": 6, "Ca": 4, "N": 40, "O": 17, "Si": 32}, "structure": {"method": "A learned potential's quench, last relaxed in r²SCAN+rVV10 by our DFT code.", "cubic_cell_side_angstrom": 10.545, "positions_angstrom": {"B": [[2.88, 7.08, 7.8], [8.18, 9.4, 2.49], [7.43, 3.03, 10.53], [7.93, 7.27, 8.28], [0.54, 2.29, 1.09], [5.39, 7.23, 0.45]], "Ca": [[7.75, 1.97, 3.4], [4.8, 7.35, 4.57], [1.66, 10.18, 1.58], [0.53, 1.33, 8.84]], "N": [[2.73, 8.37, 8.32], [6.67, 1.94, 7.7], [9.48, 0.63, 6.81], [4.22, 7.08, 7.16], [1.73, 5.33, 0.1], [4.21, 2.48, 6.65], [0.21, 9.4, 8.2], [7.72, 9.96, 8.17], [1.84, 6.08, 7.74], [5.2, 6.23, 10.04], [0.84, 10.36, 5.3], [6.83, 8.22, 5.34], [3.34, 4.41, 2.68], [0.88, 8.16, 0.09], [6.75, 3.96, 9.79], [4.46, 0.2, 1.38], [5.65, 10.06, 3.46], [9.67, 2.3, 4.76], [5.56, 8.02, 1.47], [10.07, 6.11, 1.74], [7.57, 10.25, 1.5], [10.42, 1.09, 1.43], [2.29, 3.49, 8.57], [1.98, 2.54, 0.66], [2.71, 4.28, 5.76], [1.22, 2.0, 6.74], [5.07, 10.13, 7.48], [5.23, 4.75, 4.61], [6.54, 7.62, 8.31], [2.37, 10.37, 9.95], [5.58, 4.74, 7.5], [4.05, 3.82, 0.16], [10.46, 4.9, 5.99], [4.25, 1.51, 9.25], [8.0, 2.15, 0.68], [2.11, 6.39, 4.7], [5.36, 2.34, 3.14], [3.41, 9.15, 5.61], [8.42, 6.46, 7.17], [0.81, 4.23, 3.5]], "O": [[8.77, 7.8, 9.24], [8.72, 6.57, 4.33], [10.32, 4.86, 8.72], [3.07, 0.77, 3.8], [8.92, 4.21, 3.32], [0.1, 8.01, 3.5], [9.38, 10.53, 10.02], [8.33, 3.85, 7.49], [5.88, 4.72, 1.81], [5.37, 9.64, 9.91], [7.05, 0.51, 5.59], [8.32, 9.9, 3.76], [2.05, 6.82, 2.14], [2.38, 8.97, 3.39], [9.53, 8.45, 5.97], [8.44, 8.12, 2.15], [10.36, 3.5, 1.05]], "Si": [[2.66, 4.16, 1.09], [2.34, 4.74, 3.99], [7.79, 0.73, 7.05], [9.4, 7.12, 2.96], [5.47, 4.67, 0.23], [4.58, 0.88, 3.04], [2.43, 10.06, 4.68], [10.15, 4.51, 2.25], [6.2, 9.31, 8.52], [0.98, 6.71, 0.86], [3.88, 8.92, 7.13], [6.87, 9.73, 4.63], [10.06, 3.88, 4.59], [1.53, 5.58, 6.14], [9.17, 9.35, 8.94], [10.38, 9.67, 6.53], [1.53, 9.0, 9.35], [6.82, 3.62, 8.06], [5.39, 6.36, 8.2], [5.01, 1.35, 7.7], [4.03, 0.1, 10.24], [5.84, 9.69, 1.72], [3.17, 2.69, 9.83], [2.53, 2.91, 6.9], [8.84, 0.72, 0.83], [0.08, 1.38, 5.73], [5.02, 3.98, 3.09], [1.4, 4.94, 9.0], [4.67, 4.12, 6.04], [9.41, 5.07, 7.36], [1.64, 7.54, 3.51], [8.28, 7.43, 5.67]]}}, "density": {"method": "The volume that VASP's r²SCAN+rVV10 gave after the learned potential's quench.", "known_error": "It was 4% from the measured density (root mean square) in 45 oxide glasses and dense films.", "g_per_cm3": 2.77}, "thermal_conductivity": {"method": "Calculated by the harmonic theory of Allen and Feldman, in r²SCAN+rVV10 without spin, by our plane-wave PAW DFT code. That relaxed the cell's atoms again at its volume, to 0.003 eV/Å, and found its force constants by perturbation theory, at 500 eV and Γ. They were interpolated to 4×4×4 wavevectors, with the long-ranged forces of the Born charges. A mode's diffusivity sums its couplings to the others by the heat flux, and we gave that sum's delta function a Gaussian's standard deviation of 1.7 meV, which is four spacings of the lower half of the modes. The modes have Bose–Einstein statistics, and the structure is frozen at every temperature. Anharmonicity, the long free paths of sound waves, any electrons' heat and a film's interfaces are left out.", "known_error": "It usually reads low, and it failed its check on films. For about 55 bulk oxide glasses at room temperature, it gave a median 0.8 of the measured value, and 0.65 to 1.1 for eight in ten. About a quarter of those were measured as diffusivities, which we multiplied by our own heat capacities. For 19 oxide and nitride films the median was 0.8 too, but that range was 0.5 to 1.6, and it predicted the changes between one laboratory's films no better than assuming none. In–Zn and In–Ga–Zn oxides read 0.45 to 0.75, and no oxide of Hf or Zr could be checked. Other temperatures are nearly unchecked, and the cold values can be much lower still, as Si₃N₄'s was at 100 K.", "at_300_k_w_per_m_k": 1.12, "along_x_y_and_z_at_300_k_w_per_m_k": [1.05, 1.15, 1.16], "by_temperature_w_per_m_k": {"100 K": 0.439, "150 K": 0.687, "200 K": 0.875, "250 K": 1.01, "300 K": 1.12, "400 K": 1.26, "500 K": 1.35, "600 K": 1.4}}, "dielectric_response": {"method": "Perturbation theory in r²SCAN+rVV10 by our DFT code, on a shifted 2×2×2 mesh, with the ions' part from the harmonic modes at Γ. One soft mode can dominate that part in a cell.", "known_error": "These weren't themselves checked against measurements. In 356 oxide cells both constants were a median 2% above those of a method in VASP, whose static constant erred by about 25% against measured oxides. That one was 1.6 to 1.8 times too high for five of nine films with much La or Zr, and only 0.4 to 0.6 of the four highest measured constants, those of Nb₂O₅, SrTa₂O₆, LaLuO₃ and a bismuth borate.", "electronic_dielectric_constant": 3.51, "static_dielectric_constant": 8.05, "mean_born_charges_e": {"B": 1.88, "Ca": 2.43, "N": -2.31, "O": -1.9, "Si": 3.24}}, "notes_on_the_results": {"caution": ["In this cell, as last relaxed in r²SCAN+rVV10 by our DFT code, boron has only two neighbours within 2 Å at 2 of 6 sites. The learned potential's fast quench often leaves such atoms, which a real glass needn't have. In r²SCAN+rVV10, cells with them typically have a harmonic mode at 1,800 to 2,100 cm⁻¹, which cells without them lack."]}, "run_times": ["r²SCAN+rVV10 relaxation, perturbation theory with a field and Allen–Feldman sums in our DFT code (99 atoms): 320 s on 16 vCPUs (AMD EPYC)."]}